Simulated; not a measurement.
{"material": "amorphous Si₀.₉B₀.₁O₁.₉₅ on SiGe", "family": "amorphous insulators on silicon, germanium and other cubic channels", "design": {"channel": "SiGe", "host": "Si", "guest": "B", "share": 0.1, "nitrogen": 0}, "what": "one cell of amorphous Si₀.₉B₀.₁O₁.₉₅", "formula": "B4O78Si36", "method": "Quenched from the melt with the learned potential PET-MAD, which also gave the vibrations, and relaxed with its cell in r²SCAN (our DFT code). The gap with vibrations is from one snapshot, so its difference from the gap at rest is noisy. A gap is at Γ. It passes over one filled level for every 20 anions, and up to as many empty ones that are spread over fewer than ten atoms. The optical permittivity is from r²SCAN in VASP.", "check_against_measurements": {"summary": "This method failed its check, against internal photoemission from one group on 12 channels and photoemission from seven groups on silicon. Between channels, a change in the insulator's conduction edge over the channel's valence edge was 0.68 eV off (root mean square), where 0.5 was allowed and predicting no change gives 0.70. A change of insulator was 0.69 eV off for electrons, against 0.64, and 0.87 for holes, against 0.92. Without silica, both were about twice as far off as predicting no change. Against internal photoemission, the conduction edges of insulators other than silica lay 0.5 eV too low on silicon, on average, and 0.5 eV too high on germanium. Barriers for holes were 0.7 eV too high on average, and Al₂O₃'s and HfO₂'s on silicon 0.9 to 2.3 eV too high. Nine of the alloy channels weren't compared, SiGe among them. The channel's gap, which the barrier for electrons subtracts, is unchecked, as are the density, the permittivity and the bonds.", "properties": {}}, "caveats": ["By our own rule, a cell is partly crystallised if its cations' strongest Bragg peak is over half a perfect crystal's. Glassy ones have 0.15 to 0.4 of it, and some lie between.", "The hybrid's gaps of these glasses can miss those of real films by about 2 eV either way. Silica's is 9.9 eV against a measured 8.9 (Afanas'ev and Stesmans, 2000)."], "quench_ps": 13.8, "partly_crystallised": false, "density_g_cm3": 2.228, "optical_permittivity_zz": 2.149, "gap_ev": {"r2scan": 5.853, "hse06": 7.002, "dielectric_dependent_pbe0": 10.07, "dielectric_dependent_pbe0_with_vibrations": 9.952}, "cations": {"B": {"anions_around": 3.25, "median_bond_angstrom": 1.379}, "Si": {"anions_around": 4.0, "median_bond_angstrom": 1.621}}, "largest_force_left_ev_angstrom": 0.049, "structure_from_learned_potential": {"lattice_angstrom": [[12.002, 0.0, 0.0], [0.0, 12.002, 0.0], [0.0, 0.0, 12.002]], "sites_fractional": [["Si", 0.3839, 0.0105, 0.2612], ["O", 0.1087, 0.925, 0.6334], ["Si", 0.1983, 0.555, 0.2025], ["O", 0.6501, 0.1508, 0.2404], ["O", 0.9567, 0.4123, 0.3149], ["O", 0.7071, 0.7831, 0.6173], ["O", 0.2155, 0.4407, 0.2751], ["Si", 0.7208, 0.4185, 0.0685], ["O", 0.5939, 0.4633, 0.3811], ["B", 0.6597, 0.7903, 0.2061], ["O", 0.6074, 0.5825, 0.562], ["O", 0.4434, 0.128, 0.222], ["O", 0.6956, 0.9758, 0.7321], ["O", 0.9706, 0.6247, 0.9622], ["Si", 0.4805, 0.9981, 0.9561], ["O", 0.0616, 0.2683, 0.792], ["O", 0.0602, 0.2699, 0.1586], ["O", 0.7606, 0.6427, 0.9326], ["O", 0.0474, 0.8286, 0.8109], ["O", 0.8599, 0.6071, 0.3277], ["O", 0.3216, 0.9665, 0.1483], ["O", 0.2438, 0.4, 0.7787], ["O", 0.2056, 0.5208, 0.59], ["O", 0.6377, 0.4658, 0.9733], ["O", 0.6373, 0.3648, 0.5752], ["Si", 0.0913, 0.5688, 0.9588], ["Si", 0.31, 0.3421, 0.276], ["O", 0.0109, 0.0561, 0.7662], ["Si", 0.5335, 0.7716, 0.021], ["Si", 0.0964, 0.5979, 0.5601], ["Si", 0.0958, 0.7433, 0.3483], ["O", 0.4367, 0.3838, 0.2568], ["Si", 0.6425, 0.0896, 0.7822], ["O", 0.5483, 0.0144, 0.0744], ["O", 0.0584, 0.6483, 0.6807], ["O", 0.1874, 0.2923, 0.9722], ["Si", 0.782, 0.1312, 0.2206], ["Si", 0.5921, 0.7388, 0.564], ["O", 0.3993, 0.738, 0.335], ["O", 0.7269, 0.1448, 0.8738], ["O", 0.1649, 0.6525, 0.8803], ["Si", 0.8556, 0.622, 0.0286], ["Si", 0.0907, 0.1581, 0.7223], ["O", 0.4308, 0.7548, 0.1033], ["Si", 0.6638, 0.4677, 0.493], ["O", 0.1442, 0.5387, 0.0787], ["O", 0.3054, 0.2732, 0.3926], ["O", 0.5433, 0.6628, 0.9423], ["Si", 0.6145, 0.231, 0.5569], ["O", 0.4091, 0.5185, 0.6887], ["B", 0.4911, 0.8149, 0.3508], ["O", 0.8101, 0.043, 0.3195], ["O", 0.5658, 0.7737, 0.2633], ["B", 0.2915, 0.0833, 0.6718], ["Si", 0.4287, 0.6788, 0.2161], ["Si", 0.363, 0.2422, 0.5101], ["Si", 0.9842, 0.2868, 0.2706], ["Si", 0.1263, 0.7234, 0.7723], ["Si", 0.1447, 0.3509, 0.8588], ["O", 0.7054, 0.1756, 0.4744], ["O", 0.78, 0.3082, 0.0186], ["Si", 0.2386, 0.8836, 0.6353], ["Si", 0.7901, 0.0722, 0.4507], ["Si", 0.5242, 0.5833, 0.6857], ["O", 0.9072, 0.1074, 0.5039], ["O", 0.0961, 0.0204, 0.4382], ["O", 0.3185, 0.9748, 0.6954], ["O", 0.9696, 0.7871, 0.3231], ["O", 0.6488, 0.4007, 0.1812], ["O", 0.5243, 0.579, 0.2078], ["O", 0.1194, 0.7018, 0.4761], ["O", 0.2782, 0.2672, 0.1698], ["O", 0.5468, 0.8005, 0.4603], ["O", 0.9991, 0.5277, 0.4971], ["O", 0.4674, 0.9306, 0.3268], ["O", 0.8897, 0.8948, 0.6737], ["O", 0.6517, 0.7883, 0.091], ["O", 0.1141, 0.6366, 0.2688], ["Si", 0.549, 0.4569, 0.2535], ["O", 0.7872, 0.1026, 0.0867], ["O", 0.5924, 0.2115, 0.044], ["Si", 0.555, 0.1296, 0.1475], ["Si", 0.6421, 0.5818, 0.9067], ["O", 0.3396, 0.3457, 0.5913], ["O", 0.2842, 0.042, 0.3457], ["O", 0.6182, 0.1738, 0.6792], ["O", 0.1907, 0.0983, 0.0728], ["O", 0.2223, 0.1363, 0.7452], ["O", 0.352, 0.0408, 0.9698], ["O", 0.7955, 0.4695, 0.473], ["O", 0.6158, 0.5507, 0.7767], ["O", 0.8216, 0.5055, 0.0887], ["O", 0.8618, 0.2366, 0.2438], ["O", 0.238, 0.769, 0.707], ["O", 0.318, 0.6057, 0.188], ["O", 0.0813, 0.1843, 0.59], ["Si", 0.0352, 0.1336, 0.4739], ["Si", 0.7218, 0.1886, 0.0008], ["O", 0.0695, 0.4549, 0.8926], ["O", 0.7462, 0.9649, 0.5171], ["O", 0.5284, 0.0652, 0.8488], ["O", 0.1714, 0.8503, 0.3212], ["Si", 0.8675, 0.7251, 0.2613], ["O", 0.2706, 0.8875, 0.5056], ["Si", 0.206, 0.9507, 0.4043], ["Si", 0.7614, 0.9065, 0.6368], ["Si", 0.9063, 0.504, 0.4009], ["B", 0.2866, 0.0349, 0.0641], ["O", 0.4955, 0.2229, 0.4956], ["O", 0.0437, 0.2226, 0.3734], ["O", 0.3209, 0.1295, 0.5721], ["O", 0.5046, 0.7155, 0.6655], ["Si", 0.1747, 0.232, 0.0927], ["O", 0.8807, 0.7075, 0.1286], ["O", 0.5022, 0.8682, 0.9324], ["Si", 0.294, 0.448, 0.663], ["Si", 0.0099, 0.9268, 0.7246], ["O", 0.756, 0.7995, 0.2673]]}, "structure_after_r2scan": {"lattice_angstrom": [[11.995, 0.317, -0.215], [0.317, 12.174, 0.176], [-0.215, 0.176, 11.764]], "sites_fractional": [["Si", 0.3934, 0.9954, 0.2525], ["O", 0.1059, 0.9194, 0.6312], ["Si", 0.1914, 0.554, 0.2004], ["O", 0.646, 0.1502, 0.2486], ["O", 0.9539, 0.4156, 0.3202], ["O", 0.705, 0.7902, 0.63], ["O", 0.2363, 0.4491, 0.2812], ["Si", 0.7164, 0.4242, 0.0761], ["O", 0.5824, 0.4758, 0.3845], ["B", 0.66, 0.7907, 0.1995], ["O", 0.6132, 0.5856, 0.567], ["O", 0.4407, 0.1178, 0.2235], ["O", 0.6882, 0.9775, 0.7426], ["O", 0.9636, 0.6133, 0.9575], ["Si", 0.4692, 0.0162, 0.9529], ["O", 0.0747, 0.2691, 0.7748], ["O", 0.0521, 0.2791, 0.1614], ["O", 0.7532, 0.6434, 0.9329], ["O", 0.0549, 0.8301, 0.8182], ["O", 0.8568, 0.6184, 0.331], ["O", 0.3224, 0.9656, 0.1376], ["O", 0.2564, 0.3947, 0.7824], ["O", 0.2042, 0.5164, 0.5922], ["O", 0.6226, 0.4872, 0.993], ["O", 0.6434, 0.3693, 0.5766], ["Si", 0.0869, 0.5585, 0.9541], ["Si", 0.3174, 0.3374, 0.2787], ["O", 0.0274, 0.057, 0.7686], ["Si", 0.521, 0.7851, 0.0131], ["Si", 0.094, 0.5982, 0.5636], ["Si", 0.0941, 0.738, 0.3425], ["O", 0.447, 0.3631, 0.2604], ["Si", 0.6351, 0.0936, 0.7856], ["O", 0.5491, 0.0258, 0.0678], ["O", 0.0605, 0.6534, 0.6832], ["O", 0.1799, 0.2924, 0.9716], ["Si", 0.7794, 0.1408, 0.2287], ["Si", 0.5962, 0.7401, 0.5699], ["O", 0.4102, 0.7311, 0.3258], ["O", 0.7151, 0.1464, 0.8811], ["O", 0.1636, 0.6454, 0.8897], ["Si", 0.853, 0.6153, 0.0283], ["Si", 0.1068, 0.1527, 0.7199], ["O", 0.4266, 0.7562, 0.0983], ["Si", 0.6636, 0.4737, 0.4941], ["O", 0.136, 0.5187, 0.0795], ["O", 0.3072, 0.2638, 0.3947], ["O", 0.5377, 0.6855, 0.9265], ["Si", 0.6246, 0.239, 0.5563], ["O", 0.4117, 0.517, 0.6802], ["B", 0.5087, 0.7953, 0.3372], ["O", 0.8217, 0.053, 0.3285], ["O", 0.5896, 0.7388, 0.2665], ["B", 0.3059, 0.0747, 0.6738], ["Si", 0.4119, 0.6722, 0.2043], ["Si", 0.3748, 0.2381, 0.5146], ["Si", 0.9741, 0.2916, 0.2728], ["Si", 0.129, 0.7221, 0.7784], ["Si", 0.1492, 0.35, 0.8493], ["O", 0.724, 0.186, 0.4826], ["O", 0.7636, 0.3162, 0.0124], ["Si", 0.2376, 0.8748, 0.6384], ["Si", 0.8001, 0.0739, 0.462], ["Si", 0.522, 0.5836, 0.6832], ["O", 0.9224, 0.0869, 0.5184], ["O", 0.1056, 0.0117, 0.4218], ["O", 0.3192, 0.9629, 0.6925], ["O", 0.9692, 0.7916, 0.3149], ["O", 0.6543, 0.4025, 0.1941], ["O", 0.4938, 0.5618, 0.1931], ["O", 0.1172, 0.6975, 0.4746], ["O", 0.2728, 0.2732, 0.1712], ["O", 0.5546, 0.795, 0.4555], ["O", 0.9949, 0.5314, 0.504], ["O", 0.4913, 0.9095, 0.2949], ["O", 0.8878, 0.9043, 0.6886], ["O", 0.6383, 0.805, 0.084], ["O", 0.1013, 0.6278, 0.2682], ["Si", 0.5434, 0.4509, 0.2549], ["O", 0.7834, 0.1131, 0.094], ["O", 0.5822, 0.2218, 0.0506], ["Si", 0.5509, 0.1319, 0.1506], ["Si", 0.6331, 0.5923, 0.9098], ["O", 0.3462, 0.3409, 0.5932], ["O", 0.3019, 0.0119, 0.348], ["O", 0.6208, 0.1794, 0.6794], ["O", 0.1825, 0.1062, 0.0839], ["O", 0.2396, 0.1306, 0.7476], ["O", 0.3439, 0.0707, 0.9709], ["O", 0.7931, 0.4739, 0.4696], ["O", 0.6109, 0.5474, 0.7828], ["O", 0.8224, 0.5005, 0.0921], ["O", 0.8501, 0.2497, 0.2446], ["O", 0.2411, 0.7631, 0.7175], ["O", 0.2896, 0.6307, 0.174], ["O", 0.1018, 0.1663, 0.5825], ["Si", 0.0422, 0.1182, 0.471], ["Si", 0.7103, 0.1978, 0.0051], ["O", 0.0706, 0.4563, 0.8731], ["O", 0.7434, 0.9731, 0.5251], ["O", 0.5155, 0.0778, 0.8411], ["O", 0.1752, 0.8354, 0.3127], ["Si", 0.8659, 0.7324, 0.2564], ["O", 0.2689, 0.8656, 0.5081], ["Si", 0.2128, 0.9312, 0.3967], ["Si", 0.7576, 0.9109, 0.6483], ["Si", 0.9035, 0.5096, 0.4029], ["B", 0.2806, 0.0474, 0.0632], ["O", 0.5065, 0.2307, 0.4893], ["O", 0.0321, 0.2145, 0.3741], ["O", 0.3498, 0.1241, 0.5811], ["O", 0.5025, 0.7158, 0.6636], ["Si", 0.1661, 0.2389, 0.097], ["O", 0.8777, 0.7014, 0.1249], ["O", 0.4764, 0.887, 0.9306], ["Si", 0.3009, 0.443, 0.6632], ["Si", 0.0139, 0.9304, 0.7288], ["O", 0.7596, 0.8185, 0.2504]]}, "run_times": ["r²SCAN and HSE06 on the channel's crystal in our DFT code (8 atoms): 40 s on 16 vCPUs (AMD EPYC).", "melt, quench and vibrations of the glass with PET-MAD, 6 runs (118 atoms): 2,269 to 2,342 s each on 4 vCPUs (AMD EPYC).", "r²SCAN relaxation of the glass in our DFT code, 6 runs (118 atoms): 123 to 298 s each on 16 vCPUs (AMD EPYC).", "levels of the glass in our DFT code, once with HSE06 and twice with dielectric-dependent PBE0, 6 runs (118 atoms): 240 to 403 s each on 16 vCPUs (AMD EPYC, Intel Xeon).", "melt and quench of the insulator on the channel with PET-MAD, 10 runs (234 atoms): 546 to 1,451 s each on 16 vCPUs (AMD EPYC, Intel Xeon).", "r²SCAN relaxation of the stack in our DFT code, 10 runs (234 atoms): 187 to 462 s each on 16 vCPUs (AMD EPYC, Intel Xeon)."]}